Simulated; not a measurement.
{"material": "amorphous Ge₃₉As₂₉Te₃₂", "nominal_atomic_percent": {"As": 29.0, "Ge": 39.0, "Te": 32.0}, "how_its_cells_were_made": "A learned potential (a NEP) cooled 6 melts of about 100 atoms (starting temperature 1200 K) at 0.7 K/ps, under 0.3 GPa, and another, PET-MAD, annealed them. VASP, in r²SCAN+rVV10 without spin, then relaxed each glass's atoms and volume at 0 K. The melts were cooled under a load, which was chosen to bring six trial glasses near their measured densities. So fast a quench leaves more disorder than a real glass has, and the composition may really crystallise or unmix.", "cell": "Number 6 of 6. One cell's values scatter about the glass's.", "atoms_in_the_cell": {"As": 30, "Ge": 40, "Te": 33}, "structure": {"method": "A learned potential's quench, last relaxed in r²SCAN+rVV10 by our DFT code.", "cubic_cell_side_angstrom": 14.306, "positions_angstrom": {"As": [[7.94, 7.83, 2.63], [3.07, 6.46, 6.83], [12.22, 1.33, 10.04], [0.02, 13.62, 11.05], [11.21, 1.02, 12.34], [8.69, 3.8, 2.5], [1.9, 2.54, 11.28], [10.66, 4.98, 1.64], [4.97, 5.44, 3.74], [2.65, 3.88, 13.23], [13.58, 3.62, 3.6], [14.21, 1.22, 3.48], [12.63, 0.55, 5.33], [7.63, 2.53, 5.65], [2.87, 11.75, 13.48], [2.28, 13.95, 0.31], [13.08, 10.62, 9.6], [4.01, 4.18, 7.32], [9.16, 0.23, 0.68], [6.58, 2.21, 7.88], [0.52, 9.6, 11.04], [1.36, 9.95, 0.04], [8.23, 9.64, 6.9], [4.65, 0.02, 13.81], [1.35, 4.46, 4.72], [4.26, 7.73, 5.02], [3.01, 4.08, 2.86], [10.37, 0.18, 4.43], [10.62, 1.39, 2.32], [7.45, 13.86, 2.4]], "Ge": [[5.11, 3.53, 12.78], [7.97, 12.41, 7.88], [7.55, 11.46, 13.7], [2.56, 11.85, 9.14], [13.26, 1.79, 13.62], [11.96, 3.73, 9.64], [3.28, 14.21, 8.4], [2.97, 8.2, 13.45], [12.92, 5.2, 11.39], [4.26, 7.71, 8.64], [9.68, 9.43, 8.92], [10.23, 6.96, 3.03], [9.85, 3.74, 6.31], [7.85, 12.08, 11.3], [2.23, 10.2, 2.34], [13.04, 9.79, 4.22], [6.96, 5.56, 2.22], [11.02, 12.25, 3.47], [2.45, 2.74, 6.06], [9.73, 6.03, 13.87], [5.15, 0.46, 6.79], [5.88, 12.66, 0.83], [9.8, 10.74, 0.43], [1.43, 9.42, 7.19], [2.48, 9.28, 9.55], [2.58, 6.08, 12.07], [1.54, 11.81, 11.41], [8.11, 2.48, 0.46], [5.89, 4.34, 5.74], [9.99, 11.78, 9.92], [12.41, 13.15, 12.53], [1.02, 0.77, 12.74], [2.23, 8.0, 3.58], [8.85, 8.28, 0.36], [4.63, 7.9, 1.01], [7.95, 7.48, 5.63], [12.26, 2.98, 5.7], [6.47, 9.08, 8.65], [12.83, 0.76, 1.5], [8.02, 0.44, 8.8]], "Te": [[10.56, 0.69, 8.11], [13.27, 12.64, 0.63], [6.59, 12.93, 5.72], [0.24, 11.77, 7.62], [0.16, 7.86, 5.33], [11.33, 7.12, 12.11], [0.44, 11.68, 3.64], [8.09, 7.91, 10.37], [1.14, 1.22, 7.71], [5.42, 2.18, 0.88], [7.72, 0.41, 11.38], [5.89, 11.64, 9.48], [4.21, 9.58, 11.58], [6.91, 5.96, 7.52], [12.09, 8.59, 2.07], [4.62, 11.26, 2.77], [4.72, 5.94, 10.56], [4.1, 1.22, 10.54], [3.92, 1.2, 4.59], [8.79, 3.86, 12.63], [12.14, 8.37, 8.61], [13.35, 4.35, 13.81], [3.7, 10.22, 6.09], [8.44, 11.5, 3.03], [13.54, 4.25, 7.58], [1.89, 6.19, 1.68], [6.61, 9.03, 13.57], [9.65, 4.57, 8.83], [0.76, 6.12, 10.18], [10.49, 6.41, 5.61], [5.93, 5.83, 14.13], [11.24, 10.81, 5.76], [11.24, 10.83, 12.19]]}}, "density": {"method": "The volume that VASP's r²SCAN+rVV10 gave after the learned potential's quench.", "known_error": "It was about 4% under the measured density in 32 chalcogenide glasses and films.", "g_per_cm3": 5.31}, "thermal_conductivity": {"method": "Calculated by the harmonic theory of Allen and Feldman, in r²SCAN+rVV10 without spin, by our plane-wave PAW DFT code. That relaxed the cell's atoms again at its volume, to 0.003 eV/Å, and found its force constants by perturbation theory, at 300 eV and Γ. They were interpolated to 4×4×4 wavevectors. The long-ranged forces of the Born charges are left out in this cell, where the filled and empty levels at that k-point, which may be a defect's, lie within 0.5 eV, and the levels there are smeared by 0.05 eV. A mode's diffusivity sums its couplings to the others by the heat flux, and we gave that sum's delta function a Gaussian's standard deviation of 0.4 meV, which is four spacings of the lower half of the modes. The modes have Bose–Einstein statistics, and the structure is frozen at every temperature. Anharmonicity, the long free paths of sound waves, any electrons' heat and a film's interfaces are left out.", "known_error": "It usually reads low, and it failed its check on changes. For about 35 chalcogenide glasses and films at room temperature, it gave a median of about 0.75 of the measured value, and 0.6 to 1.15 for eight in ten. Most bulk selenides read about 0.7, as did Ge₂Sb₂Te₅, the best-measured film, while one laboratory's films and two Te-rich glasses mostly read high. It followed the changes among bulk Ge–Ga–Se glasses, but among like tellurides it did worse than assuming none. Other temperatures are unchecked, and many such glasses soften or crystallise below 600 K.", "at_300_k_w_per_m_k": 0.171, "along_x_y_and_z_at_300_k_w_per_m_k": [0.179, 0.173, 0.162], "by_temperature_w_per_m_k": {"100 K": 0.154, "150 K": 0.164, "200 K": 0.168, "250 K": 0.17, "300 K": 0.171, "400 K": 0.173, "500 K": 0.173, "600 K": 0.174}}, "run_times": ["r²SCAN+rVV10 relaxation, perturbation theory and Allen–Feldman sums in our DFT code (103 atoms): 1,028 s on 16 vCPUs (AMD EPYC)."]}